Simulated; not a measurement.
{"formula": "CsNa3Li12Ge4O16", "space_group": "I4/m", "property": "Seebeck coefficient against doping and temperature", "of": {"carriers": "electrons"}, "method": {"name": "Boltzmann equation at a constant relaxation time, on r²SCAN's bands with spin–orbit coupling", "program": "The DFT code and BoltzTraP2 26.3.1", "known_error": "In our only tests with gaps over 1 eV in r²SCAN, on three oxides and TiCoSb, whose gaps reach 2.2 eV, it fell short of all 14 measured coefficients, typically by a third."}, "notes": ["BoltzTraP2 interpolated the bands from 67 k-points that symmetry leaves distinct, and misses further points near the edges by about 2 meV.", "Each mass is that of one parabolic band with as many electrons and the same conductivity or Seebeck coefficient.", "The values without an axis are for grains of all orientations side by side.", "While one sign of carrier conducts, the coefficient depends on how the relaxation time changes with energy, and not on its length. The second set of values has scattering in proportion to the density of states, which in doped crystals missed measurements by more, nearly always falling short, and sometimes had the wrong sign.", "The highest power factor is sought among the dopings of 10¹⁷ to 10²¹ per cm³ that give the coefficient the carriers' own sign, and leave the Fermi level within 0.5 eV of the gap.", "Doping only moves the Fermi level in the static crystal's bands, which is crude at 10²¹ per cm³. Phonon drag and polarons are left out, and whether the crystal can be so doped or so heated isn't calculated.", "The remaining notes are on the crystal's structure and ground state.", "The gap in r²SCAN is typically 20 to 30% too narrow, by our tests."], "caution": "Some of these results are doubtful; see the notes after them.", "structure": {"cell": {"a": 11.141, "c": 6.472}, "sites": [["Cs", "2a", 0, 0, 0], ["Na", "2b", 0, 0, 0.5], ["Na", "4d", 0, 0.5, 0.25], ["Li", "8h", 0.0787, 0.284, 0], ["Li", "16i", 0.1013, 0.7662, 0.2547], ["Ge", "8h", 0.2184, 0.5812, 0], ["O", "8h", 0.096, 0.6798, 0], ["O", "8h", 0.1617, 0.4321, 0], ["O", "16i", 0.0894, 0.1938, 0.2748]], "relaxed_in": "r²SCAN", "starting_structure": "a calculated one from the Materials Project"}, "values": {"net_doping_per_cm3": [1e+18, 1e+19, 1e+20, 1e+21], "seebeck_coefficient_microvolt_per_K": {"300 K": [-405, -214, -69, null], "600 K": [-495, -300, -125, null], "900 K": [-549, -352, -168, null]}, "seebeck_coefficient_with_scattering_by_density_of_states_microvolt_per_K": {"300 K": [-355, -170, -44, null], "600 K": [-445, -252, -87, null], "900 K": [-497, -301, -123, null]}, "seebeck_coefficient_by_axis_microvolt_per_K": {"a": {"300 K": [-405, -214, -69, null], "600 K": [-495, -300, -125, null], "900 K": [-549, -352, -169, null]}, "c": {"300 K": [-405, -214, -69, null], "600 K": [-495, -300, -126, null], "900 K": [-549, -352, -168, null]}}, "conductivity_over_relaxation_time_1e18_per_ohm_m_s": {"300 K": [0.055, 0.55, 5.2, null], "600 K": [0.053, 0.53, 5.1, null], "900 K": [0.051, 0.51, 5.0, null]}, "conductivity_over_relaxation_time_by_axis_1e18_per_ohm_m_s": {"a": {"300 K": [0.055, 0.55, 5.2, null], "600 K": [0.053, 0.53, 5.1, null], "900 K": [0.051, 0.51, 5.0, null]}, "c": {"300 K": [0.055, 0.54, 5.2, null], "600 K": [0.053, 0.53, 5.1, null], "900 K": [0.051, 0.51, 4.9, null]}}, "fermi_level_above_the_conduction_band_bottom_eV": {"300 K": [-0.06, 0.01, 0.15, null], "600 K": [-0.17, -0.04, 0.13, null], "900 K": [-0.3, -0.12, 0.11, null]}, "conductivity_mass_in_electron_masses": {"300 K": [0.51, 0.52, 0.54, null], "600 K": [0.53, 0.53, 0.55, null], "900 K": [0.55, 0.55, 0.57, null]}, "seebeck_mass_in_electron_masses": {"300 K": [0.5, 0.5, 0.51, null], "600 K": [0.51, 0.51, 0.51, null], "900 K": [0.51, 0.51, 0.52, null]}, "highest_power_factor_over_relaxation_time_1e10_W_per_m_K2_s": {"300 K": 2.9, "600 K": 8.0, "900 K": 15}, "doping_at_that_power_factor_per_cm3": {"300 K": 3e+19, "600 K": 9e+19, "900 K": 2e+20}, "seebeck_coefficient_at_that_power_factor_microvolt_per_K": {"300 K": -129, "600 K": -135, "900 K": -135}, "gap_of_these_bands_eV": 4.72}, "ground_state": {"method": "r²SCAN", "program": "dft", "energy_above_hull_meV_per_atom": 1, "magnetic_order": "none"}, "notes_on_the_results": {"notes": ["The bands have a gap of 4.72 eV, against a gap of 4.72 eV without spin–orbit coupling.", "Within 0.3 eV of their bottom, the conduction bands have minima at Γ (one valley).", "A null Seebeck coefficient at one doping is where the Fermi level would lie over 0.5 eV beyond the gap, which wasn't calculated."]}, "run_times": {"this_property": ["r²SCAN+SOC single point with band energies, 3 runs (36 atoms, 24 k-points): from 36 s (bands at 18 k-points) to 63 s (bands at 54 k-points) on 16 vCPUs (Intel Xeon), summing to 2.3 min.", "BoltzTraP2, band interpolation and Boltzmann transport (36 atoms, 25 bands, 67 irreducible k-points): 7 s on 4 vCPUs (AMD EPYC).", "BoltzTraP2, band interpolation and search for valleys (36 atoms, 25 bands, 67 irreducible k-points): 3 s on 4 vCPUs (AMD EPYC).", "Together these used 38 vCPU-minutes."]}}